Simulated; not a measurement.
{"formula": "Na2CaCeBr8", "space_group": "P2/m", "property": "refractive index and optical absorption", "method": {"name": "r²SCAN+rVV10 by independent particles, moved to HSE06's gap, without excitons, local fields, phonons or spin–orbit coupling", "program": "dft", "known_error": "In our tests on 54 crystals with direct gaps over 1.2 eV, it missed the refractive index measured below the gap by 3% on average, while Abbe numbers were about a quarter too high, and absorption near the edge was often only half the measured."}, "notes": ["The onsets share the error of HSE06's gap. In our three tests on gaps that end in an empty f level, HSE06 without spin–orbit coupling lay 0 to 1.1 eV above the measured optical gap.", "Coordinates of k are in the reciprocal axes of the conventional cell.", "The remaining notes are on the crystal's structure and ground state.", "r²SCAN leaves the 4f electron of trivalent Ce at the Fermi level, which can make an insulator a metal. A partly filled 4f shell has several states in r²SCAN, and a calculation can end in one that is up to 0.1 eV per atom above the lowest."], "caution": "Some of these results are doubtful; see the notes after them.", "values": {"refractive_index_at_long_wavelengths": 1.9, "electronic_permittivity": 3.63, "refractive_index_at_589_nm": 2.28, "refractive_index_at_589_nm_by_polarisation": {"at 36° from c": 2.12, "along b": 2.25, "at 33° from a": 2.45}, "birefringence_at_long_wavelengths": 0.043, "birefringence_at_589_nm": 0.333, "abbe_number": null, "onset_of_direct_absorption_at_1_per_μm_eV": 1.91, "onset_above_band_gap_eV": 0.15, "onset_of_direct_absorption_at_10_per_μm_eV": 2.18, "direct_absorption_at_589_nm_per_μm": 3.4, "efficiency_of_an_ideal_solar_cell_0.5_μm_thick_by_direct_absorption_percent": 22.1}, "structure": {"cell": {"a": 6.508, "b": 8.595, "c": 6.918, "beta": 92.42}, "sites": [["Na", "2i", 0, 0.2368, 0], ["Ca", "1g", 0.5, 0, 0.5], ["Ce", "1h", 0.5, 0.5, 0.5], ["Br", "2m", 0.2473, 0, 0.1668], ["Br", "2n", 0.2498, 0.5, 0.1661], ["Br", "4o", 0.2606, 0.2624, 0.6518]], "relaxed_in": "r²SCAN+rVV10", "starting_structure": "a calculated one from the Alexandria database"}, "ground_state": {"method": "r²SCAN+rVV10", "program": "dft", "energy_above_hull_meV_per_atom": 38, "magnetic_order": "none"}, "notes_on_the_results": {"notes": ["Every transition is moved up by 1.09 eV, which makes the least direct gap 1.76 eV, as in HSE06. That is also its band gap.", "The transition across r²SCAN+rVV10's least direct gap, at the zone-boundary point k = (0.5, 0, 0), is forbidden or nearly so: its Kane energy 2|p|²/m is under 0.01 eV. No transition at that point up to 3.0 eV higher has a mean Kane energy of 1 eV.", "The polarisations' onsets lie close together: their spread, from where one reaches 1 per μm to where all do, is 0.05 eV.", "Up to 9 eV, the mean ε₂, smoothed by 0.1 eV, has 5 peaks, of which the lowest in energy and the most prominent are 1.7 at 3.0 eV, 2.1 at 4.9 eV, 3.0 at 6.7 eV and 3.0 at 7.6 eV.", "Light of 589 nm lies above the direct gap, so the index there is the real part of a complex one, which we haven't tested and which can change fast with the wavelength. The mean index doesn't rise from 656 nm to 486, where it is 2.17 and 2.12, so it has no Abbe number.", "Sunlight (AM1.5G) offers 20.7 mA/cm² above the band gap of 1.76 eV, of which a film 500 nm thick on a mirror, with no reflection at its front, absorbs 16.5. With only the radiative loss of a perfect absorber with that gap, a film's efficiency would be 22.1%. That is as uncertain as the absorption near the edge.", "The shift exceeds the gap that it corrects, so the strength of the absorption near the edge is uncertain. r²SCAN+rVV10 misplaces the f levels of Ce, so the transitions from or to them are unreliable.", "Spin–orbit coupling, which is left out, narrows the band gap by 0.09 eV, and may move the onsets by as much.", "The remaining notes are on the crystal's structure and ground state.", "At its size, the gap in r²SCAN+rVV10 is typically 20 to 40% too narrow, by our tests, and can be under half the real one.", "Its Ce comes out tetravalent, with no moment, which is doubtful in a compound without N, O, F or Cl: in our tests Ce was trivalent in all 30 such compounds that had a gap and a measured structure, though most of their formulas ask for that. So the real crystal, if it exists, may have moments on Ce, and then a narrower gap or none, whatever the method's usual error."]}, "run_times": {"this_property": ["HSE06 single point with band energies (12 atoms, 48 k-points, bands at 4 k-points): 84 s on 32 vCPUs (Intel Xeon).", "r²SCAN+rVV10 single point with independent-particle optics (12 atoms, 90 k-points, 132 bands, k·p interpolation between the k-points): 57 s on 16 vCPUs (Intel Xeon).", "r²SCAN+rVV10 single point with independent-particle optics (12 atoms, 90 k-points, 1 k-point for the optics, 37 empty bands): 23 s on 16 vCPUs (Intel Xeon).", "Together these used 66 vCPU-minutes."]}}